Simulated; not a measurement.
{"formula": "Mg5TeSe4", "space_group": "I-4m2", "property": "band gap", "method": {"name": "HSE06, without phonons or spin–orbit coupling, but for the values that name the coupling", "program": "dft", "known_error": "In our tests on 150 semiconductors to which it gave 1 to 4 eV, HSE06 missed the measured gap by 0.3 eV on average, and was up to about 1 eV too narrow in ionic ones."}, "notes": ["The change that spin–orbit coupling makes to the gap is from HSE06 made self-consistent with it.", "In our tests on 16 gaps under 4 eV, HSE06 with the coupling was 0.2 eV narrower than measured on average, and it can be 1 eV narrower in an ionic crystal.", "Coordinates of k are in the reciprocal axes of the conventional cell."], "values": {"band_gap_eV": 2.81, "gap_type": "indirect", "valence_top_at": "zone-boundary point k = (0.5, 0, 0.5)", "conduction_bottom_at": "Γ", "least_direct_gap_eV": 2.98, "least_direct_gap_at": "Γ", "band_gap_with_spin_orbit_eV": 2.73, "gap_type_with_spin_orbit": "direct, or nearly so", "least_direct_gap_with_spin_orbit_eV": 2.73}, "structure": {"cell": {"a": 4.274, "c": 29.983}, "sites": [["Mg", "2a", 0, 0, 0], ["Mg", "4e", 0, 0, 0.1925], ["Mg", "4e", 0, 0, 0.404], ["Te", "2c", 0, 0.5, 0.25], ["Se", "4f", 0, 0.5, 0.048], ["Se", "4f", 0, 0.5, 0.6441]], "relaxed_in": "r²SCAN+rVV10", "starting_structure": "a calculated one, made by putting other elements into a structure from the Materials Project or the Crystallography Open Database and relaxing it with the learned potential PET-OMat"}, "ground_state": {"method": "r²SCAN+rVV10", "program": "dft", "energy_above_hull_meV_per_atom": 31, "band_gap_eV": 2.5, "band_gap_with_spin_orbit_eV": 2.43, "magnetic_order": "none"}, "run_times": {"this_property": ["HSE06 single point with band energies, 2 runs (10 atoms): 19 s (25 k-points, bands at 1 k-point) and 53 s (49 k-points, bands at 3 k-points) on 16 vCPUs (AMD EPYC).", "HSE06+SOC single point with band energies (10 atoms, 25 k-points, bands at 1 k-point): 1.8 min on 16 vCPUs (AMD EPYC).", "Together these used 48 vCPU-minutes."]}}